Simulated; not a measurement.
{"formula": "CsTlZnF4", "space_group": "P2_1/m", "property": "refractive index and optical absorption", "method": {"name": "r²SCAN by independent particles, moved to HSE06's gap, without excitons, local fields, phonons or spin–orbit coupling", "program": "dft", "known_error": "In our tests on 54 crystals with direct gaps over 1.2 eV, it missed the refractive index measured below the gap by 3% on average, while Abbe numbers were about a quarter too high, and absorption near the edge was often only half the measured."}, "notes": ["If p, d or f levels of Tl form a band edge, spin–orbit coupling mixes them, which can shrink the spread between polarisations.", "The onsets share the error of HSE06's gap. In our tests on ten halides of Tl or Pb, HSE06 without spin–orbit coupling missed the measured gap by 0.3 eV on average, either way.", "In our tests on five halides of Tl or Pb, HSE06's gap with the coupling was 0.4 to 1.0 eV narrower than the measured one.", "Coordinates of k are in the reciprocal axes of the conventional cell.", "The remaining notes are on the crystal's structure and ground state.", "Without spin–orbit coupling, the gap in r²SCAN of a halide of Tl or Pb is typically about 10% too narrow.", "With spin–orbit coupling a gap in r²SCAN is usually too narrow, so it needn't be nearer the real one than the gap without."], "caution": "Some of these results are doubtful; see the notes after them.", "values": {"refractive_index_at_long_wavelengths": 1.66, "electronic_permittivity": 2.75, "refractive_index_at_589_nm": 1.69, "refractive_index_at_589_nm_by_polarisation": {"at 4° from c": 1.66, "nearly perpendicular to the bc plane": 1.69, "along b": 1.71}, "birefringence_at_long_wavelengths": 0.037, "birefringence_at_589_nm": 0.05, "abbe_number": 31, "onset_of_direct_absorption_at_1_per_μm_eV": 4.75, "onset_above_band_gap_eV": 0.07, "onset_of_direct_absorption_at_10_per_μm_eV": 4.95, "direct_absorption_at_589_nm_per_μm": 0, "efficiency_of_an_ideal_solar_cell_0.5_μm_thick_by_direct_absorption_percent": 0.0}, "structure": {"cell": {"a": 5.637, "b": 6.234, "c": 8.197, "beta": 103.51}, "sites": [["Cs", "2e", 0.193, 0.25, 0.1069], ["Tl", "2e", 0.8243, 0.25, 0.4788], ["Zn", "2e", 0.4163, 0.25, 0.7252], ["F", "2e", 0.3618, 0.25, 0.4833], ["F", "2e", 0.757, 0.25, 0.8123], ["F", "4f", 0.2749, -0.0041, 0.7862]], "relaxed_in": "r²SCAN", "starting_structure": "a calculated one from the Alexandria database"}, "ground_state": {"method": "r²SCAN", "program": "dft", "energy_above_hull_meV_per_atom": 65, "magnetic_order": "none"}, "notes_on_the_results": {"notes": ["Every transition is moved up by 0.69 eV, which makes the least direct gap 4.75 eV, as in HSE06. The band gap in HSE06 is 4.68 eV, and without phonons nothing is absorbed between the two.", "The transition across r²SCAN's least direct gap, at a point near k = (0.5, 0.3, 0), is allowed: its Kane energy 2|p|²/m is 1.32 eV, as a mean over polarisations.", "Some polarisation reaches 1 per μm at 4.75 eV, and at 5.83 eV all of them do, a spread of 1.08 eV. The first polarisation lies along b and the last nearly perpendicular to the ab plane, 90° apart.", "Up to 12 eV, the mean ε₂, smoothed by 0.1 eV, has peaks of 1.7 at 5.7 eV and 2.5 at 7.3 eV.", "Spin–orbit coupling, which is left out, narrows the least direct gap by 0.19 eV, and may move the onsets by as much."]}, "run_times": {"this_property": ["HSE06 single point with band energies (14 atoms, 24 k-points, bands at 7 k-points): 13 s on 16 vCPUs (Intel Xeon).", "r²SCAN single point with independent-particle optics (14 atoms, 60 k-points, 117 bands, k·p interpolation between the k-points): 58 s on 4 vCPUs (Intel Xeon).", "r²SCAN single point with independent-particle optics (14 atoms, 60 k-points, 1 k-point for the optics, 29 empty bands): 23 s on 4 vCPUs (Intel Xeon).", "Together these used 8.9 vCPU-minutes."]}}